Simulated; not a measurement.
{"formula": "TiIrGe", "space_group": "Pnma", "property": "electric field gradients and quadrupole couplings", "method": {"name": "r²SCAN", "program": "dft", "known_error": "These runs use's own PAW data, which differ from the ground state's."}, "notes": ["The gradients are for atoms at rest. Vzz is the tensor's principal value of largest size. A coupling is the size of eQVzz/h, for the isotope's tabulated quadrupole moment Q (Stone, IAEA, INDC(NDS)-0833, 2021).", "Spin–orbit coupling is left out, which can move the gradients at and beside Ir. In our tests it moved some heavy elements' by next to nothing, and Bi's in Bi₂Se₃ by over half."], "caution": "Some of these results are doubtful; see the notes after them.", "structure": {"cell": {"a": 6.295, "b": 3.943, "c": 7.363}, "sites": [["Ti", "4c", 0.0273, 0.25, 0.188], ["Ir", "4c", 0.1535, 0.25, 0.5612], ["Ge", "4c", 0.2598, 0.25, 0.8791]], "relaxed_in": "r²SCAN", "starting_structure": "a calculated one from the Materials Project"}, "values": {"sites": {"Ti": {"Vzz_1e21_V_per_m2": -2.06, "asymmetry": 0.51, "isotope": "49Ti", "quadrupole_coupling_size_MHz": 12.3, "highest_NQR_line_MHz": 2.57}, "Ir": {"Vzz_1e21_V_per_m2": -6.08, "asymmetry": 0.61, "Vzz_axis": "along c", "isotope": "191Ir", "quadrupole_coupling_size_MHz": 120, "highest_NQR_line_MHz": 63.5}, "Ge": {"Vzz_1e21_V_per_m2": 3.32, "asymmetry": 0.21, "isotope": "73Ge", "quadrupole_coupling_size_MHz": 15.7, "highest_NQR_line_MHz": 2.62}}}, "ground_state": {"method": "r²SCAN", "program": "dft", "energy_above_hull_meV_per_atom": 0, "magnetic_order": "none"}, "notes_on_the_results": {"notes": ["By Löwdin's projections in the DFT code, Ir's d orbitals hold 8.08 electrons, and dxy + dx²−y² − (dxz + dyz)/2 − dz² is +0.01, with z along the axis of Vzz. These counts move charge from anions to cations, so they compare only between sites with like neighbours, and to about 0.03 electron. A positive imbalance makes Vzz more positive, but uneven p orbitals, which aren't counted, often outweigh it.", "The gradient at Ir is less sure than the known error says.", "At Ti and Ge, a coarser mesh of k-points may change the gradient by up to a quarter, or by 0.04 × 10²¹ V/m² where it is small."]}, "run_times": {"this_property": ["r²SCAN single point with electric field gradients (12 atoms, 1,008 k-points): 2.7 min on 4 vCPUs (Intel Xeon).", "r²SCAN single point with electric field gradients on a coarser k-mesh as a check (12 atoms, 480 k-points): 31 s on 4 vCPUs (Intel Xeon).", "r²SCAN single point (12 atoms, 480 k-points): 34 s on 4 vCPUs (AMD EPYC).", "Together these used 15 vCPU-minutes."]}}